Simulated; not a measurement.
{"formula": "Ag2TeS3", "space_group": "Cc", "property": "a calculation that gave no result", "of": {"calculation": "the vibrations' shifts with pressure"}, "method": {"name": "the vibrations' shifts with pressure, for the crystal as relaxed in r²SCAN", "program": "dft"}, "notes": ["The remaining notes are on the crystal's structure and ground state.", "r²SCAN puts Cu's and Ag's filled d levels too high, so such a compound's gap is typically 0.6 to 1.1 eV too narrow, and can close."], "structure": {"cell": {"a": 6.832, "b": 11.562, "c": 7.987, "beta": 115.79}, "sites": [["Ag", "4a", 0, 0.0499, 0], ["Ag", "4a", 0.004, 0.2808, 0.455], ["Te", "4a", 0.0149, 0.3954, 0.9857], ["S", "4a", 0.2308, 0.2287, 0.1007], ["S", "4a", 0.2598, 0.4601, 0.6801], ["S", "4a", 0.281, 0.128, 0.6375]], "relaxed_in": "r²SCAN", "starting_structure": "a measured one from the Crystallography Open Database"}, "ground_state": {"method": "r²SCAN", "program": "dft", "energy_above_hull_meV_per_atom": 0, "magnetic_order": "none"}, "notes_on_the_results": {"notes": ["It stopped with an error."]}, "run_times": {"this_calculation": ["r²SCAN relaxation in a fixed cell, 7 runs (12 atoms, 135 k-points): from 17 s (3 steps) to 36 s (6 steps) on 16 vCPUs (AMD EPYC), summing to 3.1 min.", "r²SCAN DFPT Γ-point phonons with their ground state, 2 runs (12 atoms, 63 k-points): 55 to 66 s each on 16 vCPUs (Intel Xeon).", "The DFT code, check of an input that wasn't run, unfinished: 1 s on 16 vCPUs (Intel Xeon).", "Together these used 82 vCPU-minutes."]}}